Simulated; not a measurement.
{"formula": "Y3NbO7", "space_group": "C222_1", "property": "effective masses", "method": {"name": "r²SCAN without spin–orbit coupling or phonons, as the bare bands' conductivity masses, averaged over each edge's carriers at 300 K", "program": "The DFT code and BoltzTraP2 26.3.1", "known_error": "In our tests against HSE06 with spin–orbit coupling, r²SCAN's mean masses were 8% off for the electrons of 12 semiconductors and 13% off for the holes of nine, which were mostly too light."}, "notes": ["A carrier's mass is the harmonic mean over directions.", "The distance to the next band is the least at one k-point, among the states within 0.1 eV of the edge.", "Coordinates of k are in the reciprocal axes of the conventional cell.", "The remaining notes are on the crystal's structure and ground state.", "In a wide-gap oxide of Ti, V, Nb, Ta, Mo or W, the gap in r²SCAN is typically 0 to 15% below the measured edge of absorption, by our tests."], "structure": {"cell": {"a": 7.514, "b": 10.486, "c": 7.428}, "sites": [["Y", "4a", 0.0353, 0, 0], ["Y", "8c", 0.2322, 0.2681, 0.759], ["Nb", "4a", 0.5024, 0, 0], ["O", "4b", 0, 0.1289, 0.25], ["O", "4b", 0, 0.5691, 0.25], ["O", "4b", 0, 0.8604, 0.25], ["O", "8c", 0.1787, 0.372, 0.0447], ["O", "8c", 0.2057, 0.3769, 0.4767]], "relaxed_in": "r²SCAN", "starting_structure": "a calculated one from the Alexandria database"}, "values": {"electron_mass_mₑ": 1.6, "electron_masses_by_direction_mₑ": {"along c": 0.81, "along b": 2.4, "along a": 3.7}, "electron_density_of_states_mass_mₑ": 1.7, "effective_density_of_conduction_states_at_300_K_per_cm3": 5.6e+19, "conduction_bottom_at": "Γ", "distance_to_the_next_conduction_band_eV": 0.1, "hole_mass_mₑ": 2.0, "hole_masses_by_direction_mₑ": {"along a": 1.2, "along b": 3.0, "along c": 3.3}, "hole_density_of_states_mass_mₑ": 2.2, "effective_density_of_valence_states_at_300_K_per_cm3": 8.1e+19, "valence_top_at": "zone-boundary point k = (0, 1, 0)", "distance_to_the_next_valence_band_eV": 0.08}, "ground_state": {"method": "r²SCAN", "program": "dft", "energy_above_hull_meV_per_atom": 7, "magnetic_order": "none"}, "run_times": {"this_property": ["r²SCAN single point with band energies, 5 runs (22 atoms, 36 k-points): from 11 s (bands at 42 k-points) to 48 s (bands at 320 k-points) on 16 vCPUs (AMD EPYC), summing to 2.7 min.", "BoltzTraP2, band interpolation and Boltzmann transport (22 atoms, 7 bands, 502 irreducible k-points): 5 s on 4 vCPUs (AMD EPYC).", "Together these used 44 vCPU-minutes."]}}